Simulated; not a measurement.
{"subject": "a clean grain boundary", "material": "Ti (hcp)", "boundary": "Σ7 (21-30)[0001] symmetric tilt boundary", "method": "Plane-wave PAW DFT in our DFT code, at 0 K, without vibrations or spin–orbit coupling, with r²SCAN from a ferromagnetic start, as it made the boundary magnetic. The cell is a periodic bicrystal of 58 atoms, with two equivalent boundaries about 14 Å apart. r²SCAN relaxed its atoms (to 0.01 eV/Å, from a shaken start in place of the program's test for saddles) and its third vector, with the other two held at r²SCAN's bulk lattice. The boundary's energy is the bicrystal's excess over the perfect crystal, on the same k-points in the plane. The work of separation is the energy to part one boundary into two faces in the same repeat, so it has no plastic work and no larger reconstruction. The faces are as the cut leaves them, and may keep part of the boundary. r²SCAN relaxed the faces on a coarser mesh, and their energy is on the bicrystal's. The values in PBEsol and RPBE are single points on r²SCAN's structures, scaled evenly to each method's own bulk volume. The bicrystal's mesh has 96 k-points, a Gaussian smearing of 0.15 eV is extrapolated to none, and the smooth cutoff's middle is 450 eV in r²SCAN, 450 eV in PBEsol and 450 eV in RPBE. The search for lower electronic states was on for these energies.", "search": "Potentials only proposed the structures. 25,407 trials, many with annealing, varied the grains' slide and the boundary's number of atoms, in repeats of up to 2 coincidence cells. Most ran on the learned potential NEP89, and the learned potential PET-MAD ranked the best. The first two searches, which were independent, ended on the same energy. r²SCAN relaxed 3 candidates, and this is the lowest that ended soundly, or the simplest within 0.003 J/m² plus 0.7% of it. The cut is the weakest that the potential found among 37 flat and wavy ones, with the two weakest compared in r²SCAN.", "lab_check": "This sort missed its lab check, of clean boundaries in metals. The median of three of our higher-energy boundaries stood for a polycrystal. The energies were measured hot, and ours are at 0 K. Works of separation are unchecked.", "our_tests": "These are of samples from all our crystals. Of 62 boundaries searched again, about three times as long and from other seeds, 4 fell by 3 to 5% in energy and no other by over 1%. In 30, grains 1.7 times as thick changed the energy by 1.3% on average (at most 6.5%), and the excess volume by 0.03 Å (10% of its mean). Relaxing 13 again, with no symmetry and the program's own tolerances and test for saddles, left 12 within 0.5%, while one grain of the other transformed. On six, VASP's r²SCAN was within 3% of our DFT code's in the work of separation, and in the energy within 4%, or 0.003 J/m² for a twin of 0.02.", "doubts": ["In our r²SCAN single points the ω phase lies about 15 meV an atom below hcp, so an ω-like core would be favoured.", "Some of these results are doubtful; see the notes after them."], "geometry": {"relation": "The upper grain is the lower one turned by 180° about the boundary's normal.", "disorientation_deg": 21.8, "lower_grain's_directions": {"x": "[0001]", "y": "[4-510]"}, "r²SCAN_lattice_constants_A": [2.936, 2.936, 4.638], "in_series": ["symmetric tilt about [0001], at 21.8° (the tilt angle, which is 0° on (11-20))", "twins by 180° about the boundary's normal"]}, "boundary_energy_J_m2": {"r²SCAN": 0.486, "PBEsol": 0.517, "RPBE": 0.553}, "work_of_separation_J_m2": {"r²SCAN": 3.62, "PBEsol": 3.96, "RPBE": 3.18}, "agreement": "The methods agree on the sign of the boundary's energy, and span 14% of r²SCAN's value. The methods agree on the sign of the work of separation, and span 22% of r²SCAN's value.", "r²SCAN_plain_faces": {"about": "r²SCAN relaxed the perfect crystal's slab, 14 Å thick or more and in its smallest repeat, at the flat cut on this plane that the potential found weakest. Where the grains' planes differ, it's the mean of their two slabs. The work to those faces is the work of that cleaving less the boundary's energy.", "work_of_cleaving_the_perfect_crystal_J_m2": 4.1, "work_of_separation_to_those_faces_J_m2": 3.61}, "r²SCAN_form": {"about": "A bond joins atoms within 3.52 Å. An atom is disturbed if its nearest shells, of twelve or more atoms, lie, as a root mean square, over a tenth of the shortest bond from their places in either grain. A hole's radius is the distance from its middle to the nearest nucleus. Counts are for one boundary.", "excess_volume_A3_per_A2": -0.04, "repeat_in_coincidence_cells": 1, "repeat's_area_A2": 36.0, "the_boundary's_plane_is": "a mirror", "disturbed_atoms_per_nm2": 47.2, "net_bonds_missing_per_nm2": 0.0, "bonds_cut_in_separation_per_nm2": 50.0, "shortest_distances_A": {"bicrystal": {"Ti–Ti": 2.61}, "bulk": {"Ti–Ti": 2.87}}, "roomiest_hole's_radius_A": {"bicrystal": 2.02, "bulk": 2.05}}, "r²SCAN_sites": {"about": "The 12 most disturbed of the boundary's unlike sites, and then the bulk's.", "columns": ["element", "height_over_the_boundary_A", "in_each_repeat", "bonds", "shortest_bond_A", "mean_bond_A", "voronoi_volume_A3", "moment_muB"], "rows": [["Ti", 1.34, 2, 13, 2.61, 2.95, 17.1, 0.52], ["Ti", 0.0, 1, 13, 2.7, 2.97, 18.0, 0.27], ["Ti", 0.0, 1, 11, 2.7, 2.83, 16.3, -0.64], ["Ti", 1.49, 2, 11, 2.61, 2.89, 17.3, -0.21], ["Ti", 2.99, 2, 14, 2.73, 3.05, 18.8, -0.07], ["Ti", 0.0, 1, 12, 2.71, 2.88, 16.8, 0.24], ["Ti", 2.71, 2, 11, 2.71, 2.83, 16.5, -0.63], ["Ti", 1.41, 2, 12, 2.71, 2.87, 16.6, 0.3], ["Ti", 4.0, 2, 11, 2.65, 2.85, 16.9, 0.68], ["Ti", 2.81, 2, 12, 2.78, 2.88, 16.8, 0.02], ["Ti", 4.63, 2, 12, 2.79, 2.96, 18.1, 0.44], ["Ti", 5.45, 2, 12, 2.8, 2.9, 17.1, 0.01], ["Ti", "bulk", null, 12, 2.87, 2.9, 17.3, 0.0]]}, "r²SCAN_other_forms": [{"repeat_in_coincidence_cells": 1, "boundary_energy_J_m2": 0.499, "excess_volume_A3_per_A2": -0.05}, {"repeat_in_coincidence_cells": 1, "boundary_energy_J_m2": 0.53, "excess_volume_A3_per_A2": 0.0}], "r²SCAN_structure": {"about": "The relaxed bicrystal, in Cartesian Å. One boundary lies at z = 13.90, and the other at about 0.", "cell": [[4.638, 0.0, 0.0], [0.0, 7.767, 0.0], [0.0, 0.0, 27.794]], "atoms": ["Ti 1.16 5.09 0.00", "Ti 3.48 1.42 0.00", "Ti 1.16 0.02 0.00", "Ti 3.48 6.51 1.34", "Ti 1.16 2.52 1.41", "Ti 3.48 3.91 1.49", "Ti 1.16 7.71 2.71", "Ti 3.48 1.46 2.81", "Ti 1.16 4.99 2.99", "Ti 3.48 6.53 4.00", "Ti 1.16 2.25 4.30", "Ti 3.48 3.81 4.63", "Ti 1.16 7.17 5.45", "Ti 3.48 1.10 5.62", "Ti 1.16 4.47 6.22", "Ti 3.48 6.07 6.74", "Ti 1.16 1.70 7.15", "Ti 3.48 3.29 7.68", "Ti 1.16 6.66 8.27", "Ti 3.48 0.60 8.45", "Ti 1.16 3.96 9.27", "Ti 3.48 5.51 9.59", "Ti 1.16 1.24 9.90", "Ti 3.48 2.78 10.91", "Ti 1.16 6.30 11.09", "Ti 3.48 0.06 11.19", "Ti 1.16 3.86 12.41", "Ti 3.48 5.25 12.49", "Ti 1.16 1.25 12.56", "Ti 3.48 2.68 13.90", "Ti 1.16 6.34 13.90", "Ti 3.48 7.75 13.90", "Ti 1.16 1.25 15.24", "Ti 3.48 5.25 15.31", "Ti 1.16 3.86 15.38", "Ti 3.48 0.06 16.60", "Ti 1.16 6.30 16.71", "Ti 3.48 2.78 16.89", "Ti 1.16 1.24 17.89", "Ti 3.48 5.51 18.20", "Ti 1.16 3.96 18.53", "Ti 3.48 0.60 19.35", "Ti 1.16 6.66 19.52", "Ti 3.48 3.29 20.11", "Ti 1.16 1.70 20.64", "Ti 3.48 6.07 21.05", "Ti 1.16 4.47 21.58", "Ti 3.48 1.10 22.17", "Ti 1.16 7.17 22.34", "Ti 3.48 3.81 23.16", "Ti 1.16 2.25 23.49", "Ti 3.48 6.53 23.80", "Ti 1.16 4.99 24.80", "Ti 3.48 1.46 24.98", "Ti 1.16 7.71 25.09", "Ti 3.48 3.91 26.31", "Ti 1.16 2.52 26.39", "Ti 3.48 6.51 26.45"]}, "notes_on_the_results": {"doubts": ["Few or none of the search's random starts led straight to this form, so a lower one may well exist.", "With all its atoms free, the cleaved cell's thin grains or its second boundary changed, and r²SCAN's work of separation was 3.14 J/m². So the half of it around that boundary was held, which can leave the work a few per cent high.", "On the final mesh the cleaved cell has a force of 0.3 eV/Å left, counting its held atoms.", "The grains are distorted even in their middles (an atom's neighbours lie up to 0.18 Å from their places), so the two boundaries interact. ", "Its other forms may differ from it only in their grains' thickness.", "59% of the cell's atoms fit neither grain, so this is a wide layer, perhaps of another phase, whose energy needn't be a sharp boundary's and may depend on the cell.", "In r²SCAN the bicrystal is spin-polarised.", "In r²SCAN, PBEsol and RPBE the cleaved cell is spin-polarised."]}, "run_times": ["search for the boundary's low forms, on the learned potential NEP89 (in LAMMPS) and the learned potential PET-MAD, 5 runs: 1,185 to 1,593 s each on 16 vCPUs (AMD EPYC, Intel Xeon).", "r²SCAN relaxation of the bulk, in our DFT code (2 atoms): 21 s on 16 vCPUs (AMD EPYC).", "r²SCAN relaxation of one form of the boundary, with single points of it and of the perfect crystal, in our DFT code, 6 runs (58 to 62 atoms): 186 to 1,267 s each on 16 vCPUs (AMD EPYC, Intel Xeon).", "search for the boundary's lowest vacancy and self-interstitial, on the search's potentials (124 atoms): 92 s on 16 vCPUs (AMD EPYC).", "r²SCAN relaxation of the boundary's supercell, in our DFT code, 3 runs (122 to 124 atoms): 38 to 224 s each on 16 vCPUs (AMD EPYC).", "search for the weakest cut, on the learned potential PET-MAD, 4 runs (58 to 62 atoms): 39 to 128 s each on 16 vCPUs (AMD EPYC, Intel Xeon).", "r²SCAN relaxation and single point of the cleaved cell, in our DFT code, 4 runs (62 atoms): 5,476 to 15,381 s each on 16 vCPUs (AMD EPYC, Intel Xeon 6975P-C).", "r²SCAN single points of the bicrystal and the perfect crystal, in our DFT code (62 atoms): 1,653 s on 16 vCPUs (AMD EPYC).", "r²SCAN single points of the bicrystal and the perfect crystal, in our DFT code (58 atoms): 1,390 s on 32 vCPUs (AMD EPYC 9755).", "r²SCAN relaxation and single point of the cleaved cell, in our DFT code (58 atoms): 3,110 s on 32 vCPUs (AMD EPYC 9755).", "r²SCAN relaxation and single point of the cleaved cell, in our DFT code, 3 runs (30 to 58 atoms): 93 to 184 s each on one H100.", "PBEsol relaxation of the bulk, in our DFT code (2 atoms): 16 s on 16 vCPUs (AMD EPYC).", "PBEsol single points of the bicrystal and the perfect crystal, in our DFT code (58 atoms): 18 s on one H100.", "PBEsol single point of the cleaved cell, in our DFT code (58 atoms): 35 s on one H100.", "RPBE relaxation of the bulk, in our DFT code (2 atoms): 20 s on 16 vCPUs (AMD EPYC).", "RPBE single points of the bicrystal and the perfect crystal, in our DFT code (58 atoms): 51 s on one H100.", "RPBE single point of the cleaved cell, in our DFT code (58 atoms): 64 s on one H100.", "r²SCAN single points of the bicrystal and the perfect crystal, in our DFT code, 2 runs (62 atoms): 69 to 70 s each on one H100.", "search for the perfect crystal's weakest flat cut, on the learned potential PET-MAD (30 atoms): 23 s on 8 vCPUs (AMD EPYC)."]}